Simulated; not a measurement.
{"material": "amorphous P₂Zr₂O₉ on 4H-SiC", "family": "amorphous insulators on GaN and silicon carbide", "design": {"channel": "4H-SiC", "host": "P", "guest": "Zr", "share": 0.5, "nitrogen": 0}, "what": "one periodic stack of amorphous P₂Zr₂O₉ and 4H-SiC(0001), with two interfaces", "formula": "Zr16C120H24O84P16Si120", "method": "Quenched from the melt with the learned potential PET-MAD, and partly relaxed in r²SCAN with the channel's inner planes held. The barriers use this stack's line-up, HSE06 edges for the channel, and dielectric-dependent PBE0 edges for the vibrating glass. The channel is two mirrored halves, whose backs are capped with hydrogen and face each other across a gap.", "check_against_measurements": {"summary": "Barriers for holes were compared with 18 photoemission values from three groups, mostly of simple oxides on GaN. A change of insulator within one group's values was 0.63 eV off, against 1.03 eV for predicting no change, but among the metal oxides alone it was hardly better than predicting no change. Barriers for electrons failed the same check (1.6 eV off, no better than no change), and oxynitrides, the interface's own dipole and the other properties are unchecked.", "properties": {"barrier for holes": {"bar": "missed, with an error in a change of 0.63 eV, where 0.5 was allowed and predicting no change gives 1.03", "least_change_taken_as_resolved": "0.65 eV"}}, "failed": {"barrier for electrons": "an error in a change of 1.63 eV, against a bar of 0.50 and 1.60 for predicting no change"}}, "known_limit": "Against 12 measured cases on GaN and SiC, ten of this method's conduction edges were within about 0.8 eV, as often high as low. MgO's was about 3 eV too low, and that of an oxide of Al and Ti 1.5 eV too high. So a change in the barrier for electrons between insulators was no better than predicting none.", "caveats": ["By our own rule, a cell is partly crystallised if its cations' strongest Bragg peak is over half a perfect crystal's. Glassy ones have 0.15 to 0.4 of it, and some lie between.", "The hybrid's gaps of these glasses can miss those of real films by about 2 eV either way. Silica's is 9.9 eV against a measured 8.9 (Afanas'ev and Stesmans, 2000), and MgO's barriers on GaN are 2.3 eV for holes and 0.1 for electrons, against a measured 1.2 and 2.8 (Supardan and colleagues, 2019)."], "quench_ps": 13.8, "partly_crystallised": false, "strongest_bragg_peak_of_the_cations": 0.232, "barriers_ev": {"electrons": 2.624, "holes": 1.855}, "r2scan_gap_at_one_k_point_ev": 2.882, "largest_force_left_ev_angstrom": 0.078, "structure_from_learned_potential": {"lattice_angstrom": [[9.228, 5.328, 0.0], [-9.228, 5.328, 0.0], [0.0, 0.0, 47.256]], "sites_fractional": [["Si", 0.9994, 0.5004, 0.5776], ["Si", 0.1647, 0.8307, 0.5795], ["Si", 0.9896, 0.9918, 0.5818], ["Si", 0.173, 0.3359, 0.5811], ["Si", 0.3311, 0.666, 0.5781], ["Si", 0.3338, 0.1593, 0.5818], ["Si", 0.4962, 0.5002, 0.5792], ["Si", 0.666, 0.8329, 0.5798], ["Si", 0.4939, 0.9928, 0.5824], ["Si", 0.6683, 0.3363, 0.5787], ["Si", 0.8339, 0.6625, 0.5771], ["Si", 0.83, 0.1676, 0.5813], ["C", 0.1641, 0.6654, 0.5652], ["C", 0.3319, 0.9958, 0.5665], ["C", 0.1632, 0.1616, 0.5697], ["C", 0.3322, 0.4989, 0.5655], ["C", 0.5011, 0.8325, 0.5666], ["C", 0.4982, 0.3327, 0.5676], ["C", 0.6663, 0.6655, 0.567], ["C", 0.8311, 0.0007, 0.5672], ["C", 0.662, 0.1648, 0.568], ["C", 0.8329, 0.4977, 0.5641], ["C", 0.9982, 0.8329, 0.5667], ["C", 0.0022, 0.3324, 0.5681], ["Si", 0.1662, 0.6667, 0.526], ["Si", 0.3335, 0.9994, 0.527], ["Si", 0.1656, 0.1652, 0.5278], ["Si", 0.3328, 0.4994, 0.5261], ["Si", 0.5006, 0.8339, 0.5268], ["Si", 0.4994, 0.3328, 0.527], ["Si", 0.6661, 0.6664, 0.5265], ["Si", 0.833, 0.0004, 0.527], ["Si", 0.6651, 0.1657, 0.5273], ["Si", 0.8332, 0.4995, 0.5252], ["Si", 0.0002, 0.8341, 0.5265], ["Si", 0.0008, 0.333, 0.5271], ["C", 0.1667, 0.5, 0.5134], ["C", 0.3333, 0.8333, 0.5134], ["C", 0.1667, 1.0, 0.5134], ["C", 0.3333, 0.3333, 0.5134], ["C", 0.5, 0.6667, 0.5134], ["C", 0.5, 0.1667, 0.5134], ["C", 0.6667, 0.5, 0.5134], ["C", 0.8333, 0.8333, 0.5134], ["C", 0.6667, 1.0, 0.5134], ["C", 0.8333, 0.3333, 0.5134], ["C", 0.0, 0.6667, 0.5134], ["C", 0.0, 0.1667, 0.5134], ["Si", 0.1667, 0.5, 0.4734], ["Si", 0.3333, 0.8333, 0.4734], ["Si", 0.1667, 1.0, 0.4734], ["Si", 0.3333, 0.3333, 0.4734], ["Si", 0.5, 0.6667, 0.4734], ["Si", 0.5, 0.1667, 0.4734], ["Si", 0.6667, 0.5, 0.4734], ["Si", 0.8333, 0.8333, 0.4734], ["Si", 0.6667, 1.0, 0.4734], ["Si", 0.8333, 0.3333, 0.4734], ["Si", 0.0, 0.6667, 0.4734], ["Si", 0.0, 0.1667, 0.4734], ["C", 0.1667, 0.6667, 0.46], ["C", 0.3333, 0.0, 0.46], ["C", 0.1667, 0.1667, 0.46], ["C", 0.3333, 0.5, 0.46], ["C", 0.5, 0.8333, 0.46], ["C", 0.5, 0.3333, 0.46], ["C", 0.6667, 0.6667, 0.46], ["C", 0.8333, 0.0, 0.46], ["C", 0.6667, 0.1667, 0.46], ["C", 0.8333, 0.5, 0.46], ["C", 0.0, 0.8333, 0.46], ["C", 0.0, 0.3333, 0.46], ["Si", 0.1667, 0.6667, 0.4201], ["Si", 0.3333, 0.0, 0.4201], ["Si", 0.1667, 0.1667, 0.4201], ["Si", 0.3333, 0.5, 0.4201], ["Si", 0.5, 0.8333, 0.4201], ["Si", 0.5, 0.3333, 0.4201], ["Si", 0.6667, 0.6667, 0.4201], ["Si", 0.8333, 0.0, 0.4201], ["Si", 0.6667, 0.1667, 0.4201], ["Si", 0.8333, 0.5, 0.4201], ["Si", 0.0, 0.8333, 0.4201], ["Si", 0.0, 0.3333, 0.4201], ["C", 1.0, 0.5, 0.4069], ["C", 0.1667, 0.8333, 0.4069], ["C", 0.0, 0.0, 0.4069], ["C", 0.1667, 0.3333, 0.4069], ["C", 0.3333, 0.6667, 0.4069], ["C", 0.3333, 0.1667, 0.4069], ["C", 0.5, 0.5, 0.4069], ["C", 0.6667, 0.8333, 0.4069], ["C", 0.5, 1.0, 0.4069], ["C", 0.6667, 0.3333, 0.4069], ["C", 0.8333, 0.6667, 0.4069], ["C", 0.8333, 0.1667, 0.4069], ["Si", 1.0, 0.5, 0.3668], ["Si", 0.1667, 0.8333, 0.3668], ["Si", 0.0, 0.0, 0.3668], ["Si", 0.1667, 0.3333, 0.3668], ["Si", 0.3333, 0.6667, 0.3668], ["Si", 0.3333, 0.1667, 0.3668], ["Si", 0.5, 0.5, 0.3668], ["Si", 0.6667, 0.8333, 0.3668], ["Si", 0.5, 1.0, 0.3668], ["Si", 0.6667, 0.3333, 0.3668], ["Si", 0.8333, 0.6667, 0.3668], ["Si", 0.8333, 0.1667, 0.3668], ["C", 0.1667, 0.6667, 0.3534], ["C", 0.3333, 0.0, 0.3534], ["C", 0.1667, 0.1667, 0.3534], ["C", 0.3333, 0.5, 0.3534], ["C", 0.5, 0.8333, 0.3534], ["C", 0.5, 0.3333, 0.3534], ["C", 0.6667, 0.6667, 0.3534], ["C", 0.8333, 0.0, 0.3534], ["C", 0.6667, 0.1667, 0.3534], ["C", 0.8333, 0.5, 0.3534], ["C", 0.0, 0.8333, 0.3534], ["C", 0.0, 0.3333, 0.3534], ["H", 0.1667, 0.6667, 0.3308], ["H", 0.3333, 0.0, 0.3308], ["H", 0.1667, 0.1667, 0.3308], ["H", 0.3333, 0.5, 0.3308], ["H", 0.5, 0.8333, 0.3308], ["H", 0.5, 0.3333, 0.3308], ["H", 0.6667, 0.6667, 0.3308], ["H", 0.8333, 0.0, 0.3308], ["H", 0.6667, 0.1667, 0.3308], ["H", 0.8333, 0.5, 0.3308], ["H", 0.0, 0.8333, 0.3308], ["H", 0.0, 0.3333, 0.3308], ["Si", 0.0107, 0.5059, 0.0003], ["Si", 0.1751, 0.843, 0.9966], ["Si", 0.9945, 0.0044, 0.998], ["Si", 0.1693, 0.3377, 0.0006], ["Si", 0.3346, 0.6683, 0.0013], ["Si", 0.338, 0.1662, 0.9995], ["Si", 0.5017, 0.5024, 0.0024], ["Si", 0.6701, 0.839, 0.0004], ["Si", 0.4976, 0.9998, 0.0006], ["Si", 0.6652, 0.3393, 0.0011], ["Si", 0.8307, 0.6664, 1.0], ["Si", 0.831, 0.176, 0.0003], ["C", 0.1704, 0.6745, 0.0132], ["C", 0.3337, 0.0011, 0.0144], ["C", 0.1664, 0.1673, 0.0111], ["C", 0.335, 0.5019, 0.0143], ["C", 0.5022, 0.8341, 0.0131], ["C", 0.4999, 0.3358, 0.0146], ["C", 0.6686, 0.6715, 0.0141], ["C", 0.833, 0.0076, 0.013], ["C", 0.6644, 0.1712, 0.0131], ["C", 0.8387, 0.5031, 0.0124], ["C", 0.0001, 0.8369, 0.01], ["C", 0.0013, 0.3356, 0.0137], ["Si", 0.1674, 0.6689, 0.0531], ["Si", 0.333, 0.9996, 0.0533], ["Si", 0.1663, 0.1662, 0.0525], ["Si", 0.3335, 0.5001, 0.0539], ["Si", 0.5001, 0.8331, 0.0533], ["Si", 0.4997, 0.333, 0.0539], ["Si", 0.6671, 0.6678, 0.0538], ["Si", 0.8335, 0.0016, 0.0532], ["Si", 0.666, 0.1676, 0.0534], ["Si", 0.8347, 0.5007, 0.0531], ["Si", 0.0005, 0.8343, 0.0521], ["Si", 0.0001, 0.3335, 0.0535], ["C", 0.1667, 0.5, 0.0665], ["C", 0.3333, 0.8333, 0.0665], ["C", 0.1667, 1.0, 0.0665], ["C", 0.3333, 0.3333, 0.0665], ["C", 0.5, 0.6667, 0.0665], ["C", 0.5, 0.1667, 0.0665], ["C", 0.6667, 0.5, 0.0665], ["C", 0.8333, 0.8333, 0.0665], ["C", 0.6667, 1.0, 0.0665], ["C", 0.8333, 0.3333, 0.0665], ["C", 0.0, 0.6667, 0.0665], ["C", 0.0, 0.1667, 0.0665], ["Si", 0.1667, 0.5, 0.1066], ["Si", 0.3333, 0.8333, 0.1066], ["Si", 0.1667, 1.0, 0.1066], ["Si", 0.3333, 0.3333, 0.1066], ["Si", 0.5, 0.6667, 0.1066], ["Si", 0.5, 0.1667, 0.1066], ["Si", 0.6667, 0.5, 0.1066], ["Si", 0.8333, 0.8333, 0.1066], ["Si", 0.6667, 1.0, 0.1066], ["Si", 0.8333, 0.3333, 0.1066], ["Si", 0.0, 0.6667, 0.1066], ["Si", 0.0, 0.1667, 0.1066], ["C", 0.1667, 0.6667, 0.1199], ["C", 0.3333, 0.0, 0.1199], ["C", 0.1667, 0.1667, 0.1199], ["C", 0.3333, 0.5, 0.1199], ["C", 0.5, 0.8333, 0.1199], ["C", 0.5, 0.3333, 0.1199], ["C", 0.6667, 0.6667, 0.1199], ["C", 0.8333, 0.0, 0.1199], ["C", 0.6667, 0.1667, 0.1199], ["C", 0.8333, 0.5, 0.1199], ["C", 0.0, 0.8333, 0.1199], ["C", 0.0, 0.3333, 0.1199], ["Si", 0.1667, 0.6667, 0.1599], ["Si", 0.3333, 0.0, 0.1599], ["Si", 0.1667, 0.1667, 0.1599], ["Si", 0.3333, 0.5, 0.1599], ["Si", 0.5, 0.8333, 0.1599], ["Si", 0.5, 0.3333, 0.1599], ["Si", 0.6667, 0.6667, 0.1599], ["Si", 0.8333, 0.0, 0.1599], ["Si", 0.6667, 0.1667, 0.1599], ["Si", 0.8333, 0.5, 0.1599], ["Si", 0.0, 0.8333, 0.1599], ["Si", 0.0, 0.3333, 0.1599], ["C", 1.0, 0.5, 0.1731], ["C", 0.1667, 0.8333, 0.1731], ["C", 0.0, 0.0, 0.1731], ["C", 0.1667, 0.3333, 0.1731], ["C", 0.3333, 0.6667, 0.1731], ["C", 0.3333, 0.1667, 0.1731], ["C", 0.5, 0.5, 0.1731], ["C", 0.6667, 0.8333, 0.1731], ["C", 0.5, 1.0, 0.1731], ["C", 0.6667, 0.3333, 0.1731], ["C", 0.8333, 0.6667, 0.1731], ["C", 0.8333, 0.1667, 0.1731], ["Si", 1.0, 0.5, 0.2131], ["Si", 0.1667, 0.8333, 0.2131], ["Si", 0.0, 0.0, 0.2131], ["Si", 0.1667, 0.3333, 0.2131], ["Si", 0.3333, 0.6667, 0.2131], ["Si", 0.3333, 0.1667, 0.2131], ["Si", 0.5, 0.5, 0.2131], ["Si", 0.6667, 0.8333, 0.2131], ["Si", 0.5, 1.0, 0.2131], ["Si", 0.6667, 0.3333, 0.2131], ["Si", 0.8333, 0.6667, 0.2131], ["Si", 0.8333, 0.1667, 0.2131], ["C", 0.1667, 0.6667, 0.2265], ["C", 0.3333, 0.0, 0.2265], ["C", 0.1667, 0.1667, 0.2265], ["C", 0.3333, 0.5, 0.2265], ["C", 0.5, 0.8333, 0.2265], ["C", 0.5, 0.3333, 0.2265], ["C", 0.6667, 0.6667, 0.2265], ["C", 0.8333, 0.0, 0.2265], ["C", 0.6667, 0.1667, 0.2265], ["C", 0.8333, 0.5, 0.2265], ["C", 0.0, 0.8333, 0.2265], ["C", 0.0, 0.3333, 0.2265], ["H", 0.1667, 0.6667, 0.2491], ["H", 0.3333, 0.0, 0.2491], ["H", 0.1667, 0.1667, 0.2491], ["H", 0.3333, 0.5, 0.2491], ["H", 0.5, 0.8333, 0.2491], ["H", 0.5, 0.3333, 0.2491], ["H", 0.6667, 0.6667, 0.2491], ["H", 0.8333, 0.0, 0.2491], ["H", 0.6667, 0.1667, 0.2491], ["H", 0.8333, 0.5, 0.2491], ["H", 0.0, 0.8333, 0.2491], ["H", 0.0, 0.3333, 0.2491], ["O", 0.8113, 0.9926, 0.6572], ["O", 0.918, 0.6263, 0.7081], ["Zr", 0.7643, 0.159, 0.6562], ["O", 0.9336, 0.318, 0.6709], ["Zr", 0.377, 0.0239, 0.9379], ["O", 0.5055, 0.7977, 0.6919], ["O", 0.1309, 0.9586, 0.7936], ["P", 0.7827, 0.1142, 0.7814], ["O", 0.9758, 0.5038, 0.6128], ["O", 0.6761, 0.0808, 0.8064], ["O", 0.8921, 0.5348, 0.9282], ["O", 0.8551, 0.5208, 0.6567], ["O", 0.3851, 0.1822, 0.9128], ["O", 0.2079, 0.3587, 0.6161], ["Zr", 0.3272, 0.6067, 0.696], ["O", 0.7725, 0.4187, 0.8089], ["O", 0.9297, 0.206, 0.7297], ["O", 0.3451, 0.547, 0.6546], ["O", 0.1949, 0.5094, 0.9216], ["P", 0.7196, 0.0607, 0.8395], ["P", 0.3489, 0.4364, 0.6354], ["O", 0.4175, 0.4713, 0.7025], ["O", 0.5115, 0.1662, 0.8637], ["O", 0.7953, 0.0431, 0.9273], ["Zr", 0.1656, 0.808, 0.8154], ["O", 0.3125, 0.9372, 0.8451], ["P", 0.1854, 0.5071, 0.952], ["O", 0.2734, 0.687, 0.8213], ["O", 0.4813, 0.5096, 0.6141], ["Zr", 0.6061, 0.8632, 0.7279], ["O", 0.3261, 0.4974, 0.8343], ["O", 0.2008, 0.8651, 0.9627], ["O", 0.367, 0.3309, 0.6529], ["O", 0.0409, 0.8959, 0.7308], ["Zr", 0.1101, 0.3324, 0.755], ["O", 0.0495, 0.5061, 0.9663], ["P", 0.4588, 0.4958, 0.7338], ["O", 0.1395, 0.4772, 0.72], ["O", 0.4523, 0.6394, 0.7391], ["Zr", 0.2998, 0.1658, 0.7762], ["O", 0.3489, 0.1504, 0.6151], ["O", 0.2755, 0.7977, 0.722], ["O", 0.7904, 0.6384, 0.9654], ["Zr", 0.2236, 0.958, 0.7042], ["O", 0.6281, 0.155, 0.9265], ["P", 0.8086, 0.8821, 0.6367], ["O", 0.6615, 0.3685, 0.9662], ["O", 0.179, 0.6447, 0.6721], ["Zr", 0.8851, 0.7801, 0.6965], ["O", 0.8267, 0.8278, 0.9227], ["O", 0.8231, 0.1726, 0.6151], ["O", 0.9319, 0.2426, 0.7858], ["P", 0.3219, 0.8622, 0.7522], ["O", 0.3208, 0.6677, 0.6116], ["O", 0.3947, 0.9429, 0.8956], ["O", 0.2116, 0.7682, 0.7742], ["Zr", 0.4186, 0.1674, 0.6569], ["O", 0.308, 0.2688, 0.8152], ["O", 0.7801, 0.9769, 0.771], ["P", 0.8946, 0.4542, 0.9035], ["O", 0.9485, 0.9544, 0.6168], ["O", 0.5607, 0.9682, 0.8538], ["Zr", 0.674, 0.4869, 0.7842], ["O", 0.4769, 0.9677, 0.6164], ["O", 0.9958, 0.6601, 0.8325], ["O", 0.6032, 0.5147, 0.742], ["O", 0.7077, 0.158, 0.757], ["O", 0.0629, 0.9045, 0.6767], ["P", 0.8206, 0.9238, 0.9434], ["O", 0.7579, 0.4029, 0.8831], ["P", 0.4087, 0.4121, 0.8295], ["O", 0.4963, 0.9895, 0.967], ["O", 0.325, 0.0111, 0.7497], ["O", 0.6896, 0.8532, 0.9654], ["O", 0.5215, 0.5025, 0.9675], ["O", 0.679, 0.8324, 0.6151], ["O", 0.7938, 0.2139, 0.8506], ["O", 0.0132, 0.5104, 0.8817], ["P", 0.4398, 0.002, 0.8658], ["O", 0.1045, 0.1463, 0.7623], ["P", 0.217, 0.5283, 0.817], ["O", 0.8404, 0.6422, 0.612], ["P", 0.7872, 0.2049, 0.7266], ["O", 0.8236, 0.2049, 0.9656], ["O", 0.7743, 0.8361, 0.7253], ["Zr", 0.9861, 0.4997, 0.6929], ["O", 0.3202, 0.6423, 0.9667], ["O", 0.1591, 0.818, 0.6138], ["O", 0.7019, 0.375, 0.6138], ["O", 0.5078, 0.2818, 0.777], ["P", 0.7734, 0.1762, 0.9338], ["P", 0.8433, 0.5104, 0.6256], ["O", 0.3431, 0.1601, 0.6964], ["O", 0.7869, 0.7559, 0.6547], ["Zr", 0.9441, 0.9028, 0.7656], ["Zr", 0.2915, 0.795, 0.6392], ["O", 0.8878, 0.3011, 0.9154], ["O", 0.337, 0.9533, 0.6673], ["O", 0.5428, 0.5117, 0.8121], ["O", 0.178, 0.3663, 0.9661], ["O", 0.6218, 0.4868, 0.9224], ["O", 0.832, 0.704, 0.7781], ["O", 0.6901, 0.0788, 0.7068], ["O", 0.6174, 0.2156, 0.661], ["O", 0.0694, 0.4309, 0.8299], ["Zr", 0.5327, 0.3251, 0.8901], ["Zr", 0.8952, 0.443, 0.8424], ["O", 0.4527, 0.3974, 0.8594], ["O", 0.2137, 0.4842, 0.7861], ["O", 0.9611, 0.0078, 0.9632], ["O", 0.3571, 0.1608, 0.9663], ["O", 0.7931, 0.9765, 0.8384], ["P", 0.6546, 0.5008, 0.9531], ["O", 0.4743, 0.889, 0.7579], ["O", 0.3327, 0.3709, 0.751], ["O", 0.8053, 0.3501, 0.7198]]}, "structure_after_r2scan": {"lattice_angstrom": [[9.228, 5.328, 0.0], [-9.228, 5.328, 0.0], [0.0, 0.0, 47.256]], "sites_fractional": [["Si", 0.9989, 0.4991, 0.5775], ["Si", 0.1653, 0.8294, 0.58], ["Si", 0.9896, 0.991, 0.5818], ["Si", 0.1694, 0.3339, 0.5803], ["Si", 0.3309, 0.6648, 0.5782], ["Si", 0.3354, 0.1593, 0.5818], ["Si", 0.4936, 0.4953, 0.5793], ["Si", 0.6655, 0.8311, 0.5797], ["Si", 0.4947, 0.9922, 0.5825], ["Si", 0.668, 0.3348, 0.5787], ["Si", 0.833, 0.6613, 0.5773], ["Si", 0.8297, 0.1663, 0.5809], ["C", 0.1639, 0.6642, 0.5653], ["C", 0.3318, 0.9948, 0.5667], ["C", 0.1634, 0.1608, 0.5697], ["C", 0.3316, 0.4977, 0.5655], ["C", 0.5009, 0.8313, 0.5666], ["C", 0.4986, 0.3313, 0.5671], ["C", 0.6643, 0.6627, 0.5674], ["C", 0.8308, 0.9992, 0.5671], ["C", 0.6619, 0.1637, 0.5678], ["C", 0.8326, 0.497, 0.5641], ["C", 0.9982, 0.8316, 0.567], ["C", 0.0007, 0.3314, 0.5675], ["Si", 0.1662, 0.6665, 0.5261], ["Si", 0.3334, 0.999, 0.5271], ["Si", 0.1656, 0.1648, 0.5279], ["Si", 0.3329, 0.4995, 0.5262], ["Si", 0.5006, 0.8337, 0.5269], ["Si", 0.4996, 0.3326, 0.5269], ["Si", 0.6656, 0.6657, 0.5267], ["Si", 0.833, 0.0001, 0.527], ["Si", 0.6648, 0.1654, 0.5273], ["Si", 0.8332, 0.4994, 0.5254], ["Si", 0.0004, 0.8338, 0.5268], ["Si", 0.0005, 0.3329, 0.5269], ["C", 0.1667, 0.5, 0.5134], ["C", 0.3333, 0.8333, 0.5134], ["C", 0.1667, 1.0, 0.5134], ["C", 0.3333, 0.3333, 0.5134], ["C", 0.5, 0.6667, 0.5134], ["C", 0.5, 0.1667, 0.5134], ["C", 0.6667, 0.5, 0.5134], ["C", 0.8333, 0.8333, 0.5134], ["C", 0.6667, 1.0, 0.5134], ["C", 0.8333, 0.3333, 0.5134], ["C", 0.0, 0.6667, 0.5134], ["C", 0.0, 0.1667, 0.5134], ["Si", 0.1667, 0.5, 0.4734], ["Si", 0.3333, 0.8333, 0.4734], ["Si", 0.1667, 1.0, 0.4734], ["Si", 0.3333, 0.3333, 0.4734], ["Si", 0.5, 0.6667, 0.4734], ["Si", 0.5, 0.1667, 0.4734], ["Si", 0.6667, 0.5, 0.4734], ["Si", 0.8333, 0.8333, 0.4734], ["Si", 0.6667, 1.0, 0.4734], ["Si", 0.8333, 0.3333, 0.4734], ["Si", 0.0, 0.6667, 0.4734], ["Si", 0.0, 0.1667, 0.4734], ["C", 0.1667, 0.6667, 0.46], ["C", 0.3333, 0.0, 0.46], ["C", 0.1667, 0.1667, 0.46], ["C", 0.3333, 0.5, 0.46], ["C", 0.5, 0.8333, 0.46], ["C", 0.5, 0.3333, 0.46], ["C", 0.6667, 0.6667, 0.46], ["C", 0.8333, 0.0, 0.46], ["C", 0.6667, 0.1667, 0.46], ["C", 0.8333, 0.5, 0.46], ["C", 0.0, 0.8333, 0.46], ["C", 0.0, 0.3333, 0.46], ["Si", 0.1667, 0.6667, 0.4201], ["Si", 0.3333, 0.0, 0.4201], ["Si", 0.1667, 0.1667, 0.4201], ["Si", 0.3333, 0.5, 0.4201], ["Si", 0.5, 0.8333, 0.4201], ["Si", 0.5, 0.3333, 0.4201], ["Si", 0.6667, 0.6667, 0.4201], ["Si", 0.8333, 0.0, 0.4201], ["Si", 0.6667, 0.1667, 0.4201], ["Si", 0.8333, 0.5, 0.4201], ["Si", 0.0, 0.8333, 0.4201], ["Si", 0.0, 0.3333, 0.4201], ["C", 1.0, 0.5, 0.4069], ["C", 0.1667, 0.8333, 0.4069], ["C", 0.0, 0.0, 0.4069], ["C", 0.1667, 0.3333, 0.4069], ["C", 0.3333, 0.6667, 0.4069], ["C", 0.3333, 0.1667, 0.4069], ["C", 0.5, 0.5, 0.4069], ["C", 0.6667, 0.8333, 0.4069], ["C", 0.5, 1.0, 0.4069], ["C", 0.6667, 0.3333, 0.4069], ["C", 0.8333, 0.6667, 0.4069], ["C", 0.8333, 0.1667, 0.4069], ["Si", 1.0, 0.5, 0.3668], ["Si", 0.1667, 0.8333, 0.3668], ["Si", 0.0, 0.0, 0.3668], ["Si", 0.1667, 0.3333, 0.3668], ["Si", 0.3333, 0.6667, 0.3668], ["Si", 0.3333, 0.1667, 0.3668], ["Si", 0.5, 0.5, 0.3668], ["Si", 0.6667, 0.8333, 0.3668], ["Si", 0.5, 1.0, 0.3668], ["Si", 0.6667, 0.3333, 0.3668], ["Si", 0.8333, 0.6667, 0.3668], ["Si", 0.8333, 0.1667, 0.3668], ["C", 0.1667, 0.6667, 0.3534], ["C", 0.3333, 0.0, 0.3534], ["C", 0.1667, 0.1667, 0.3534], ["C", 0.3333, 0.5, 0.3534], ["C", 0.5, 0.8333, 0.3534], ["C", 0.5, 0.3333, 0.3534], ["C", 0.6667, 0.6667, 0.3534], ["C", 0.8333, 0.0, 0.3534], ["C", 0.6667, 0.1667, 0.3534], ["C", 0.8333, 0.5, 0.3534], ["C", 0.0, 0.8333, 0.3534], ["C", 0.0, 0.3333, 0.3534], ["H", 0.1667, 0.6667, 0.3308], ["H", 0.3333, 0.0, 0.3308], ["H", 0.1667, 0.1667, 0.3308], ["H", 0.3333, 0.5, 0.3308], ["H", 0.5, 0.8333, 0.3308], ["H", 0.5, 0.3333, 0.3308], ["H", 0.6667, 0.6667, 0.3308], ["H", 0.8333, 0.0, 0.3308], ["H", 0.6667, 0.1667, 0.3308], ["H", 0.8333, 0.5, 0.3308], ["H", 0.0, 0.8333, 0.3308], ["H", 0.0, 0.3333, 0.3308], ["Si", 0.0102, 0.5045, 0.0005], ["Si", 0.175, 0.8414, 0.9967], ["Si", 0.9945, 0.0034, 0.9981], ["Si", 0.1694, 0.3369, 0.0006], ["Si", 0.3346, 0.6677, 0.0013], ["Si", 0.338, 0.1654, 0.9993], ["Si", 0.5016, 0.5014, 0.0022], ["Si", 0.6702, 0.838, 0.0004], ["Si", 0.4985, 0.9996, 0.0004], ["Si", 0.6656, 0.3379, 0.0012], ["Si", 0.831, 0.6653, 0.0], ["Si", 0.8314, 0.1747, 0.0005], ["C", 0.1702, 0.6734, 0.0134], ["C", 0.3342, 0.0006, 0.0142], ["C", 0.1666, 0.1667, 0.0109], ["C", 0.3355, 0.5012, 0.0142], ["C", 0.5024, 0.8336, 0.013], ["C", 0.4998, 0.3349, 0.0145], ["C", 0.6686, 0.6706, 0.0139], ["C", 0.8331, 0.0065, 0.0131], ["C", 0.6649, 0.1703, 0.0132], ["C", 0.8388, 0.5023, 0.0126], ["C", 0.0001, 0.8361, 0.0099], ["C", 0.0014, 0.3345, 0.0138], ["Si", 0.1674, 0.6688, 0.0531], ["Si", 0.3331, 0.9996, 0.0532], ["Si", 0.1663, 0.1661, 0.0524], ["Si", 0.3338, 0.4999, 0.0538], ["Si", 0.5001, 0.8329, 0.0532], ["Si", 0.4994, 0.3327, 0.0537], ["Si", 0.667, 0.6677, 0.0536], ["Si", 0.8334, 0.0014, 0.0532], ["Si", 0.6658, 0.1674, 0.0533], ["Si", 0.8349, 0.5005, 0.0531], ["Si", 0.0004, 0.8339, 0.052], ["Si", 0.0, 0.3332, 0.0535], ["C", 0.1667, 0.5, 0.0665], ["C", 0.3333, 0.8333, 0.0665], ["C", 0.1667, 1.0, 0.0665], ["C", 0.3333, 0.3333, 0.0665], ["C", 0.5, 0.6667, 0.0665], ["C", 0.5, 0.1667, 0.0665], ["C", 0.6667, 0.5, 0.0665], ["C", 0.8333, 0.8333, 0.0665], ["C", 0.6667, 1.0, 0.0665], ["C", 0.8333, 0.3333, 0.0665], ["C", 0.0, 0.6667, 0.0665], ["C", 0.0, 0.1667, 0.0665], ["Si", 0.1667, 0.5, 0.1066], ["Si", 0.3333, 0.8333, 0.1066], ["Si", 0.1667, 1.0, 0.1066], ["Si", 0.3333, 0.3333, 0.1066], ["Si", 0.5, 0.6667, 0.1066], ["Si", 0.5, 0.1667, 0.1066], ["Si", 0.6667, 0.5, 0.1066], ["Si", 0.8333, 0.8333, 0.1066], ["Si", 0.6667, 1.0, 0.1066], ["Si", 0.8333, 0.3333, 0.1066], ["Si", 0.0, 0.6667, 0.1066], ["Si", 0.0, 0.1667, 0.1066], ["C", 0.1667, 0.6667, 0.1199], ["C", 0.3333, 0.0, 0.1199], ["C", 0.1667, 0.1667, 0.1199], ["C", 0.3333, 0.5, 0.1199], ["C", 0.5, 0.8333, 0.1199], ["C", 0.5, 0.3333, 0.1199], ["C", 0.6667, 0.6667, 0.1199], ["C", 0.8333, 0.0, 0.1199], ["C", 0.6667, 0.1667, 0.1199], ["C", 0.8333, 0.5, 0.1199], ["C", 0.0, 0.8333, 0.1199], ["C", 0.0, 0.3333, 0.1199], ["Si", 0.1667, 0.6667, 0.1599], ["Si", 0.3333, 0.0, 0.1599], ["Si", 0.1667, 0.1667, 0.1599], ["Si", 0.3333, 0.5, 0.1599], ["Si", 0.5, 0.8333, 0.1599], ["Si", 0.5, 0.3333, 0.1599], ["Si", 0.6667, 0.6667, 0.1599], ["Si", 0.8333, 0.0, 0.1599], ["Si", 0.6667, 0.1667, 0.1599], ["Si", 0.8333, 0.5, 0.1599], ["Si", 0.0, 0.8333, 0.1599], ["Si", 0.0, 0.3333, 0.1599], ["C", 1.0, 0.5, 0.1731], ["C", 0.1667, 0.8333, 0.1731], ["C", 0.0, 0.0, 0.1731], ["C", 0.1667, 0.3333, 0.1731], ["C", 0.3333, 0.6667, 0.1731], ["C", 0.3333, 0.1667, 0.1731], ["C", 0.5, 0.5, 0.1731], ["C", 0.6667, 0.8333, 0.1731], ["C", 0.5, 1.0, 0.1731], ["C", 0.6667, 0.3333, 0.1731], ["C", 0.8333, 0.6667, 0.1731], ["C", 0.8333, 0.1667, 0.1731], ["Si", 1.0, 0.5, 0.2131], ["Si", 0.1667, 0.8333, 0.2131], ["Si", 0.0, 0.0, 0.2131], ["Si", 0.1667, 0.3333, 0.2131], ["Si", 0.3333, 0.6667, 0.2131], ["Si", 0.3333, 0.1667, 0.2131], ["Si", 0.5, 0.5, 0.2131], ["Si", 0.6667, 0.8333, 0.2131], ["Si", 0.5, 1.0, 0.2131], ["Si", 0.6667, 0.3333, 0.2131], ["Si", 0.8333, 0.6667, 0.2131], ["Si", 0.8333, 0.1667, 0.2131], ["C", 0.1667, 0.6667, 0.2265], ["C", 0.3333, 0.0, 0.2265], ["C", 0.1667, 0.1667, 0.2265], ["C", 0.3333, 0.5, 0.2265], ["C", 0.5, 0.8333, 0.2265], ["C", 0.5, 0.3333, 0.2265], ["C", 0.6667, 0.6667, 0.2265], ["C", 0.8333, 0.0, 0.2265], ["C", 0.6667, 0.1667, 0.2265], ["C", 0.8333, 0.5, 0.2265], ["C", 0.0, 0.8333, 0.2265], ["C", 0.0, 0.3333, 0.2265], ["H", 0.1667, 0.6667, 0.2491], ["H", 0.3333, 0.0, 0.2491], ["H", 0.1667, 0.1667, 0.2491], ["H", 0.3333, 0.5, 0.2491], ["H", 0.5, 0.8333, 0.2491], ["H", 0.5, 0.3333, 0.2491], ["H", 0.6667, 0.6667, 0.2491], ["H", 0.8333, 0.0, 0.2491], ["H", 0.6667, 0.1667, 0.2491], ["H", 0.8333, 0.5, 0.2491], ["H", 0.0, 0.8333, 0.2491], ["H", 0.0, 0.3333, 0.2491], ["O", 0.8068, 0.9938, 0.6563], ["O", 0.9117, 0.6234, 0.7076], ["Zr", 0.7629, 0.1626, 0.6553], ["O", 0.9305, 0.3209, 0.6711], ["Zr", 0.3761, 0.0195, 0.9381], ["O", 0.4822, 0.8016, 0.6882], ["O", 0.1577, 0.9679, 0.7971], ["P", 0.8057, 0.1023, 0.7815], ["O", 0.9753, 0.5027, 0.6127], ["O", 0.6963, 0.0764, 0.8057], ["O", 0.9088, 0.5438, 0.927], ["O", 0.8536, 0.5175, 0.6566], ["O", 0.3913, 0.1786, 0.9124], ["O", 0.1959, 0.3565, 0.6153], ["Zr", 0.3278, 0.5955, 0.694], ["O", 0.7687, 0.4165, 0.8118], ["O", 0.9521, 0.1861, 0.7265], ["O", 0.3447, 0.5408, 0.6533], ["O", 0.1957, 0.5112, 0.9218], ["P", 0.7306, 0.0546, 0.8399], ["P", 0.3345, 0.4213, 0.6348], ["O", 0.4484, 0.4833, 0.7006], ["O", 0.5214, 0.162, 0.8638], ["O", 0.7961, 0.0422, 0.9273], ["Zr", 0.1767, 0.8008, 0.817], ["O", 0.322, 0.9288, 0.8465], ["P", 0.1858, 0.5071, 0.9523], ["O", 0.2821, 0.6786, 0.8199], ["O", 0.4704, 0.4859, 0.6145], ["Zr", 0.5889, 0.87, 0.7238], ["O", 0.3274, 0.4861, 0.8354], ["O", 0.2009, 0.862, 0.9629], ["O", 0.328, 0.3062, 0.6535], ["O", 0.0279, 0.8907, 0.7322], ["Zr", 0.1267, 0.3304, 0.7531], ["O", 0.0498, 0.5052, 0.9665], ["P", 0.4759, 0.5082, 0.7324], ["O", 0.1476, 0.4716, 0.7186], ["O", 0.4496, 0.6417, 0.7359], ["Zr", 0.3253, 0.176, 0.7766], ["O", 0.3583, 0.1556, 0.6149], ["O", 0.261, 0.7959, 0.7221], ["O", 0.7915, 0.6356, 0.9654], ["Zr", 0.2132, 0.9596, 0.7049], ["O", 0.6349, 0.1612, 0.9263], ["P", 0.8082, 0.8829, 0.6366], ["O", 0.6623, 0.3664, 0.9663], ["O", 0.1784, 0.6398, 0.6718], ["Zr", 0.875, 0.7804, 0.6977], ["O", 0.828, 0.8275, 0.9226], ["O", 0.825, 0.1747, 0.6146], ["O", 0.942, 0.2485, 0.7821], ["P", 0.3114, 0.856, 0.7522], ["O", 0.3224, 0.6678, 0.6118], ["O", 0.4106, 0.9408, 0.8963], ["O", 0.2006, 0.7614, 0.7741], ["Zr", 0.4121, 0.1663, 0.6577], ["O", 0.3325, 0.2705, 0.8159], ["O", 0.8255, 0.9727, 0.7783], ["P", 0.9073, 0.4552, 0.9034], ["O", 0.948, 0.9546, 0.6168], ["O", 0.57, 0.9636, 0.8532], ["Zr", 0.6892, 0.4965, 0.785], ["O", 0.4811, 0.9682, 0.6167], ["O", 0.0065, 0.6537, 0.8335], ["O", 0.6213, 0.5415, 0.7434], ["O", 0.7207, 0.1042, 0.7532], ["O", 0.0527, 0.9151, 0.6786], ["P", 0.821, 0.9225, 0.9434], ["O", 0.7685, 0.3999, 0.8834], ["P", 0.4249, 0.4164, 0.8301], ["O", 0.4997, 0.9911, 0.9667], ["O", 0.3211, 0.0083, 0.7504], ["O", 0.6901, 0.8513, 0.9652], ["O", 0.522, 0.5007, 0.9672], ["O", 0.6784, 0.8291, 0.615], ["O", 0.8023, 0.2077, 0.8506], ["O", 0.0236, 0.5044, 0.8812], ["P", 0.4517, 0.9981, 0.8664], ["O", 0.1294, 0.1507, 0.7632], ["P", 0.2238, 0.5188, 0.8164], ["O", 0.8396, 0.6405, 0.6122], ["P", 0.8138, 0.1926, 0.7249], ["O", 0.8247, 0.2027, 0.9658], ["O", 0.7478, 0.8373, 0.7205], ["Zr", 0.9878, 0.5026, 0.6932], ["O", 0.3207, 0.642, 0.9667], ["O", 0.1651, 0.8176, 0.6143], ["O", 0.702, 0.373, 0.6137], ["O", 0.5318, 0.2914, 0.7745], ["P", 0.7777, 0.1772, 0.934], ["P", 0.843, 0.5088, 0.6256], ["O", 0.3431, 0.1605, 0.698], ["O", 0.7878, 0.7584, 0.6549], ["Zr", 0.9786, 0.9066, 0.7715], ["Zr", 0.3, 0.7974, 0.6398], ["O", 0.8966, 0.3023, 0.9163], ["O", 0.3202, 0.9527, 0.6671], ["O", 0.5518, 0.5212, 0.8116], ["O", 0.1785, 0.3662, 0.966], ["O", 0.63, 0.4849, 0.9225], ["O", 0.8612, 0.7026, 0.7808], ["O", 0.707, 0.0871, 0.7028], ["O", 0.6114, 0.2129, 0.6614], ["O", 0.0732, 0.424, 0.828], ["Zr", 0.5437, 0.3211, 0.8905], ["Zr", 0.9014, 0.4371, 0.8429], ["O", 0.4749, 0.405, 0.8597], ["O", 0.2281, 0.4739, 0.7859], ["O", 0.9607, 0.0068, 0.9632], ["O", 0.3562, 0.1584, 0.9659], ["O", 0.803, 0.9695, 0.8405], ["P", 0.6554, 0.4986, 0.9534], ["O", 0.462, 0.879, 0.7577], ["O", 0.3506, 0.3773, 0.7486], ["O", 0.836, 0.3431, 0.725]]}, "definitions": "The barrier for holes is the channel's valence edge less the insulator's, and that for electrons is the insulator's conduction edge less the channel's. By our own rule, the glass's valence edge passes over one filled level for every 20 anions, which in oxides usually puts it 0.2 to 0.7 eV under the highest, and with nitrogen can put it further. Its conduction edge passes over up to as many empty levels that are spread over fewer than ten atoms.", "run_times": ["r²SCAN and HSE06 on the channel's crystal (8 atoms): 8 s on 16 vCPUs (Intel Xeon).", "melt, quench and vibrations of the glass with PET-MAD, 6 runs (104 atoms): 822 to 900 s each on 4 vCPUs (Intel Xeon).", "r²SCAN relaxation of the glass in the DFT code, 6 runs (104 atoms): 122 to 902 s each on 16 vCPUs (AMD EPYC, Intel Xeon).", "levels of the glass in the DFT code, once with HSE06 and twice with dielectric-dependent PBE0, 6 runs (104 atoms): 188 to 591 s each on 16 vCPUs (AMD EPYC, Intel Xeon).", "melt and quench of the insulator on the channel with PET-MAD, 10 runs (284 atoms): 735 to 1,590 s each on 16 vCPUs (AMD EPYC, Intel Xeon).", "r²SCAN relaxation of the stack in the DFT code, 10 runs (380 atoms): 234 to 702 s each on 16 vCPUs (AMD EPYC, Intel Xeon)."]}